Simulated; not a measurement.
{"formula": "RbGe3As3", "space_group": "Pnma", "property": "point defect", "of": {"defect": "S on As's site", "site": ["As", "4c", 0.1156, 0.25, 0.4164]}, "method": {"name": "DD-RSH-CAM supercell at one k-point, with the atoms held where r²SCAN+rVV10 left them after a search in PBEsol, and corrected for its size", "program": "VASP 6.6.1, with our DFT code for the band gap and the permittivities, and pydefect 0.10.1 for the correction", "known_error": "Seventeen donors' levels were 0.19 eV from measured ones on average, but the six deeper than 0.1 eV were 0.4 off and the worst 1.7."}, "notes": ["Charges from +1 to −1 were calculated, in a supercell of 84 atoms whose images lie 10.0 Å apart. There, at one mean-value k-point, away from Γ, VASP relaxed 13 defect structures with PBEsol, and then, with r²SCAN+rVV10, the best at each charge that the defect held. A relaxation stops, often at its first step in the second functional, once it is predicted to gain under 4 meV more in the first or 8 meV in the second, and that gain is counted. One that runs out of steps may have up to 50 meV left. The size correction (after Kumagai and Oba) uses a static permittivity of 9.3 to 14.5 by axis. Of three sites it is on the one that is lowest at a charge of +1, by 0.39 and 0.45 eV in PBEsol. Its other charges were started only there, and on another site its levels may differ.", "The exact exchange is cut off at 8.1 Å, the radius of a sphere of the supercell's volume, but the nearest images lie only 10.0 Å apart. A bond's or an ion's electrons spread over an Å or two, so they partly exchange with their own copies, which lowers the valence band, and can put a level in DD-RSH-CAM too high in the gap by perhaps 0.2 eV."], "caution": "Some of these results are doubtful; see the notes after them.", "values": {"stable_charges": null, "transition_levels": null}, "structure": {"cell": {"a": 9.999, "b": 3.823, "c": 19.118}, "sites": [["Rb", "4c", 0.2265, 0.25, 0.0424], ["Ge", "4c", 0.0181, 0.25, 0.6336], ["Ge", "4c", 0.311, 0.25, 0.342], ["Ge", "4c", 0.4117, 0.25, 0.7446], ["As", "4c", 0.0409, 0.25, 0.8663], ["As", "4c", 0.1156, 0.25, 0.4164], ["As", "4c", 0.2406, 0.25, 0.2209]], "relaxed_in": "r²SCAN+rVV10", "starting_structure": "a calculated one from the Materials Project"}, "ground_state": {"method": "r²SCAN+rVV10", "program": "our DFT code", "energy_above_hull_meV_per_atom": 0, "magnetic_order": "none"}, "notes_on_the_results": {"notes": ["VASP then ran DD-RSH-CAM on three of the defect's structures and on the perfect cell, with the atoms held. Those are the states that were stable in r²SCAN or might become so, and the hybrid hasn't tested any other charge. The valence-band top is the perfect cell's highest level, moved by r²SCAN's step from its k-point to the true top, and the gap of 1.3 eV is DD-RSH-CAM's by our DFT code. DD-RSH-CAM's share of exact exchange falls from 100% at short range to 10% at long range, which is the inverse of the crystal's electronic permittivity, and is half way between at 0.4 Å.", "Its levels in DD-RSH-CAM aren't settled, since the exact exchange reaches too far for a supercell of this shape.", "Counting from the valence-band top, the study from r²SCAN+rVV10's energies, in HSE06's gap of 1.2 eV, has (+1/−1) at 0.73 eV. That puts (+1/−1) 0.49 eV below HSE06's conduction-band bottom.", "These further numbers aren't settled. By DD-RSH-CAM's own states, at +1, 0 and −1, (+1/−1) lies 0.33 eV below the conduction-band bottom.", "The remaining notes are on the crystal's structure and ground state.", "At its size, the gap in r²SCAN+rVV10 is typically 20 to 40% too narrow, by our tests, and can be under half the real one."]}, "run_times": {"this_property": ["Our DFT code, r²SCAN DFPT permittivity and Born charges with their ground state (28 atoms, 32 k-points, 216-point k-mesh for the density and further k-points of its own for the field's response): 14 s on one H100 GPU.", "Our DFT code, RPA@r²SCAN dielectric matrix at one q-point with its ground state (28 atoms, 2 k-points, 3,049 empty bands, 100 eV screening cutoff): 4.8 min on 16 vCPUs (AMD EPYC).", "Our DFT code, DD-RSH-CAM single point (28 atoms, 18 k-points): 4.2 min on 32 vCPUs (AMD EPYC).", "Our DFT code, DD-RSH-CAM's screened stand-in single point with band energies (28 atoms, 18 k-points, bands at 4 k-points): 5.7 min on 32 vCPUs (AMD EPYC).", "Our DFT code, r²SCAN single point (28 atoms, 12 k-points): 31 s on 4 vCPUs (Intel Xeon Platinum 8488C).", "Our DFT code, r²SCAN single point (28 atoms, 72 k-points): 12 s on 16 vCPUs (AMD EPYC).", "Our DFT code, r²SCAN single point with band energies, 2 runs (28 atoms): 16 s (32 k-points, bands at 4 k-points) and 25 s (12 k-points, bands at 46 k-points) on 16 vCPUs (AMD EPYC).", "Our DFT code, r²SCAN single point with band energies, 2 runs (28 atoms, 12 k-points): 27 s (bands at 15 k-points) and 34 s (bands at 7 k-points) on 4 vCPUs (Intel Xeon 6975P-C).", "Our DFT code, HSE06 single point with band energies (28 atoms, 18 k-points, bands at 4 k-points): 6.1 min on 32 vCPUs (AMD EPYC).", "Our DFT code, r²SCAN DFPT Γ-point phonons, permittivity and Born charges with their ground state (28 atoms, 32 k-points, 216-point k-mesh for the density and further k-points of its own for the field's response): 5.0 min on 32 vCPUs (AMD EPYC).", "pydefect, finite-size charge corrections, 14 runs: 2 to 4 s each on 4 vCPUs, summing to 42 s.", "Its runs, timed or not, include those on the perfect crystal, and the semilocal search for the defect's structures."]}}